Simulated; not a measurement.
{"formula": "CaAgZnGe2", "space_group": "I-4m2", "property": "relaxed structure and formation energy", "method": {"name": "r²SCAN", "program": "dft", "known_error": "On alloys and other crystals with few anions or none in our tests, it missed measured formation enthalpies by 0.05 eV per atom and volumes by 1.5% on average. Its competing phases and elements may have used any of our builds. Put on one zero, their energies agreed within 0.13 meV per atom in nine of ten, but about one magnetic run in fifty ended in another state."}, "notes": ["A learned potential took the relaxation's first steps, and DFT finished it. No distortion of lower symmetry was looked for, except any that an order of spins or orbitals brings, so the crystal may be unstable against one.", "The hull is built from a list of measured and predicted phases of these elements, in the same method. Most of those were relaxed by a learned potential and then loosely by DFT, which in a few left the potential's cell as it was.", "In our tests the cohesive energies of 22 transition metals missed by 0.4 eV per atom on average, and a compound carries its elements' errors in proportion.", "The states at the Fermi level are averaged over about 0.1 eV.", "The formation energy is relative to fcc Ca, fcc Ag, hcp Zn and diamond Ge.", "Our list of phases has no other structure of this formula, so none was compared."], "values": {"formation_energy_eV_per_atom": -0.367, "energy_above_hull_meV_per_atom": 7, "cohesive_energy_eV_per_atom": 3.2, "band_gap_eV": 0.0, "states_at_fermi_level_per_eV_per_atom": 0.19, "unenhanced_sommerfeld_coefficient_mJ_per_K2_per_mol_of_atoms": 0.45, "density_g_per_cm3": 6.03, "volume_Å3_per_atom": 19.74, "magnetic_order": "none", "dimensions_of_bonding": 3, "is_polar": false, "nearest_neighbours_Å": {"Ge–Ge": 2.44, "Ag–Ge": 2.61, "Zn–Ge": 2.61, "Ca–Ge": 3.25}, "neighbours": {"Ca": "8 Ge at 3.25 Å, 4 Ag at 3.46 Å and 4 Zn at 3.46 Å", "Ag": "4 Ge at 2.61 Å, 4 Zn at 3.01 Å and 4 Ca at 3.46 Å", "Zn": "4 Ge at 2.61 Å, 4 Ag at 3.01 Å and 4 Ca at 3.46 Å", "Ge": "1 Ge at 2.44 Å, 2 Ag at 2.61 Å, 2 Zn at 2.61 Å and 4 Ca at 3.25 Å"}, "lowest_mixture_of_other_formulas": [{"formula": "CaZnGe", "space_group": "P6_3/mmc", "share_of_atoms": 0.6, "formation_energy_eV_per_atom": -0.624, "structure_is_from": "the Materials Project"}, {"formula": "Ag", "share_of_atoms": 0.2}, {"formula": "Ge", "share_of_atoms": 0.2}], "energy_above_that_mixture_meV_per_atom": 7}, "structure": {"cell": {"a": 4.257, "c": 10.893}, "sites": [["Ca", "2a", 0, 0, 0], ["Ag", "2c", 0, 0.5, 0.25], ["Zn", "2d", 0, 0.5, 0.75], ["Ge", "4e", 0, 0, 0.3881]], "relaxed_in": "r²SCAN", "before_relaxation": {"source": "a calculated one from the Alexandria database", "space_group": "I-4m2", "cell": {"a": 4.308, "c": 10.976}, "sites": [["Ca", "2a", 0, 0, 0], ["Ag", "2c", 0, 0.5, 0.25], ["Zn", "2d", 0, 0.5, 0.75], ["Ge", "4e", 0, 0, 0.3873]]}}, "notes_on_the_results": {"notes": ["No lower state came from starting with parallel spins."]}, "run_times": {"relaxation_and_ground_state": ["The learned potential PET-MAD, first guess at the structure, which DFT may not use (5 atoms): 11 s on 4 vCPUs (AMD EPYC).", "r²SCAN single point, 5 runs (5 atoms): from 7 s (400 k-points, light settings) to 12 s (864 k-points) on 4 vCPUs (AMD EPYC), summing to 49 s.", "r²SCAN relaxation (5 atoms, 400 k-points, 5 steps): 15 s on 4 vCPUs (AMD EPYC).", "r²SCAN single point with band energies (5 atoms, 512 k-points, bands at 187 k-points): 20 s on 4 vCPUs (AMD EPYC).", "Together these used 6.3 vCPU-minutes."]}}